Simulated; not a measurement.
{"film": "amorphous In–Ga–Zn oxide (In:Ga:Zn = 1:2:1)", "defect": "one added H", "method": "Plane-wave PAW DFT in VASP 6.6.1, with the potentials In_d, Ga_d_GW, Zn, O and H, at 450 eV, in a periodic amorphous cell of about 72 metal atoms, made self-consistent at the one k-point (¼, ¼, ¼). Each run begins with a rough one in PBEsol, which in a charged cell gives a BRMIX warning, as it starts from neutral atoms. Every run is a single point at a structure that r²SCAN relaxed in our DFT code, in a cell that a learned potential had quenched. A defect's structure is a minimum from a search about one site. It needn't be the lowest there, nor its charge the stable one. The cell has one defect for about 100 O, and a uniform background cancels any charge. Its O are matched to the perfect film's by the least movement, which also names any vacant site, and a distance from the defect is from the nearest of that site and its H. The O K edge is the absorption of X-rays by one O's 1s electron, in the dipole approximation, as the mean of three polarisations. The cell is made self-consistent, without spin, with a whole 1s electron or half of one taken from that O and from the cell, in the meta-GGA r²SCAN or LAK. With that density held, the empty levels are found at four special k-points. A line's energy is its level, plus the cost in total energy of the whole hole in the same functional, plus one constant for each method, which puts crystalline ZnO's highest peak at 537.6 eV, the median of seven published spectra, which span 1.1 eV. Lines are Gaussians, 1 eV wide at half height, and there are no vibrations or excitations of a second electron. Everything is for 528 to 548 eV. The edge is where the cross-section first reaches 0.25 Mb, the mean energy is weighted by it, and a peak is a maximum that stands out by 3% of the highest. An initial-state shift is the depth of r²SCAN's 1s level with no hole, less the mean in the perfect cell. For that, the levels of the half of the atoms that lie furthest from the defect are aligned with the perfect cell's. The O is the hydroxyl's, or at a vacancy the one within 4 Å whose level the vacancy changes most, up or down. It's compared with the O at the same site of the perfect film. A film's spectrum would be the mean over all its O. The initial-state shifts aren't corrected for the charged defect's periodic images or background. In, Ga and Zn count as bonded to O within 2.65, 2.35 and 2.5 Å, and to H within 2.45, 2.2 and 2.25, and H to O within 1.3.", "film's_making": "The film is modelled by 8 cubic, periodic and stoichiometric cells of 171 atoms, with no surface and no hydrogen of their own. A learned potential cooled each from a melt, at 10 K/ps from 1,900 to 700 K, at no pressure. r²SCAN relaxed the cells to zero pressure, though a cube keeps a shear stress of about 1 GPa, and aged them: it put a vacancy (neutral, and +2) or a proton at each O, or a hydride beside each metal atom, relaxed, undid that and relaxed again, and kept any form that was over 0.04 eV lower with no O–O or metal–metal bond. A wider search can still find lower ones. A sputtered or ALD film isn't made so, and its structure may differ.", "known_errors": "At three sites in r²SCAN with a whole hole, a 3×3×3 mesh in place of the four k-points changed the cross-section by 1% on average, and moved the edge and peaks by at most 0.1 eV, though a faint peak can come or go. No larger cell was tried, and no second code has repeated a spectrum.", "lab_check": "Six measured peaks of crystalline β-Ga₂O₃, In₂O₃ and Mg(OH)₂ were compared with our nearest ones. On the scale that we had fixed beforehand, from the highest peaks of ZnO and MgO, r²SCAN's with a whole hole were 1.0 eV off on average, or 30% of the peaks' spacing, which misses our bar of 15%. That matched different peaks of MgO, so after seeing the spectra we set the scale here on ZnO alone. On it the miss is 0.5 eV (15%) with a whole hole in either functional, which is no fresh test. Half a hole does as well on the oxides, but gives no separate first peak in the hydroxide. The heights weren't checked, and we found no measured spectrum of a film like these or of a defect.", "series": "O K edges: added H atoms in amorphous In–Ga–Zn oxide (In:Ga:Zn = 1:2:1)", "cell": {"name": "cell 2, site 80", "atoms_with_no_defect": "In18 Ga36 Zn18 O99", "side_Å": 12.88, "film's_density_g/cm³": 5.66}, "charge": "+1", "hydrogen_is": "a hydroxyl", "atoms_within_4_Å_of_the_defect_or_described_below,_by_their_numbers_in_this_cell,_xyz_in_Å": "H 171: 0.00 0.00 0.00; O 77: 0.71 -0.13 0.66; O 138: -1.53 -0.61 -1.20; O 130: 0.00 1.81 -1.65; Ga 36: 0.02 -1.68 1.85; O 135: -1.72 -1.16 1.62; O 118: 1.19 -1.13 -2.09; In 5: 2.33 -1.23 -0.39; O 75: -0.46 2.27 1.43; Zn 60: -2.30 0.68 1.34; In 9: 0.99 1.18 2.47; Ga 32: 0.09 2.94 -0.22; Ga 31: 1.01 0.66 -2.70; Ga 25: -1.85 1.08 -2.06; O 104: 0.99 -2.76 0.75; Ga 42: -0.62 -1.66 -2.46; O 103: -2.51 1.71 -0.36; O 105: 2.90 0.91 -0.96; O 142: 1.16 -0.81 3.15; O 90: -0.54 0.09 -3.57; In 13: -3.44 -1.21 -0.51; O 168: 3.00 1.42 1.94; Ga 19: 3.21 2.22 0.28; O 80: -0.56 -3.43 -1.80; O 123: 1.85 3.54 0.19", "O": "atom 77", "is": "a hydroxyl's O", "neighbours_(and_how_many_O_each_metal_has)": "Ga at 2.07 Å (5 O), In at 2.23 Å (6 O), In at 2.25 Å (5 O); H at 0.978 Å", "from_the_defect_Å": 0.98, "in_the_perfect_film": "Ga at 2.00 Å (5 O), Zn at 2.10 Å (5 O), In at 2.11 Å (5 O), In at 2.12 Å (5 O)", "moved_from_there_Å": 0.29, "initial-state_shift_in_r²SCAN_eV": 0.63, "of_which_the_change_from_the_perfect_film_eV": 1.06, "absorption_in_the_perfect_film": {"cross-section_in_Mb_at_every_0.5_eV_from_528_eV": {"r²SCAN, whole hole": "0.00 0.00 0.00 0.00 0.01 0.03 0.09 0.20 0.37 0.56 0.65 0.65 0.66 0.72 0.77 0.74 0.72 0.80 0.86 0.85 0.77 0.69 0.66 0.63 0.64 0.69 0.66 0.60 0.51 0.42 0.41 0.42 0.44 0.45 0.42 0.39 0.37 0.37 0.35 0.30 0.28", "r²SCAN, half a hole": "0.00 0.00 0.00 0.00 0.02 0.06 0.14 0.24 0.39 0.57 0.66 0.61 0.60 0.69 0.76 0.77 0.81 0.90 1.03 1.00 0.86 0.81 0.77 0.77 0.83 0.82 0.81 0.80 0.67 0.56 0.53 0.54 0.55 0.54 0.51 0.48 0.47 0.46 0.39 0.34 0.32", "LAK, whole hole": "0.00 0.00 0.00 0.00 0.01 0.03 0.09 0.21 0.36 0.52 0.60 0.61 0.64 0.73 0.79 0.73 0.72 0.80 0.84 0.81 0.73 0.65 0.63 0.60 0.61 0.65 0.62 0.58 0.51 0.42 0.41 0.42 0.44 0.45 0.42 0.38 0.36 0.36 0.34 0.30 0.27"}, "peaks_in_eV_(and_Mb)": {"r²SCAN, whole hole": "535.0 (0.77), 537.1 (0.87), 540.5 (0.69), 544.4 (0.45)", "r²SCAN, half a hole": "533.0 (0.66), 537.2 (1.05), 540.1 (0.84)", "LAK, whole hole": "534.9 (0.79), 537.0 (0.84), 540.5 (0.65), 544.4 (0.45)"}, "edge_eV": {"r²SCAN, whole hole": 531.65, "r²SCAN, half a hole": 531.53, "LAK, whole hole": 531.65}, "mean_energy_eV": {"r²SCAN, whole hole": 538.81, "r²SCAN, half a hole": 539.09, "LAK, whole hole": 538.82}}, "absorption_with_the_defect": {"cross-section_in_Mb_at_every_0.5_eV_from_528_eV": {"r²SCAN, whole hole": "0.00 0.00 0.00 0.00 0.00 0.00 0.00 0.00 0.00 0.02 0.08 0.21 0.35 0.47 0.61 0.85 1.17 1.24 1.15 1.05 1.08 1.14 1.03 0.83 0.74 0.76 0.73 0.68 0.69 0.62 0.48 0.39 0.39 0.42 0.44 0.47 0.46 0.40 0.34 0.33 0.33", "r²SCAN, half a hole": "0.00 0.00 0.00 0.00 0.00 0.00 0.00 0.00 0.02 0.06 0.13 0.23 0.36 0.46 0.44 0.45 0.57 0.68 0.77 0.88 1.08 1.39 1.49 1.20 1.02 0.96 0.93 1.01 1.03 0.87 0.68 0.57 0.54 0.52 0.53 0.57 0.55 0.49 0.47 0.46 0.42", "LAK, whole hole": "0.00 0.00 0.00 0.00 0.00 0.00 0.00 0.00 0.00 0.02 0.07 0.17 0.30 0.44 0.61 0.90 1.22 1.25 1.14 1.04 1.02 1.07 0.99 0.81 0.70 0.71 0.71 0.66 0.67 0.63 0.51 0.42 0.40 0.41 0.42 0.46 0.48 0.42 0.34 0.32 0.32"}, "peaks_in_eV_(and_Mb)": {"r²SCAN, whole hole": "536.3 (1.25), 538.4 (1.14), 545.7 (0.48)", "r²SCAN, half a hole": "538.8 (1.52), 541.8 (1.05), 545.6 (0.57)", "LAK, whole hole": "536.2 (1.28), 538.5 (1.07), 545.9 (0.48)"}, "edge_eV": {"r²SCAN, whole hole": 533.65, "r²SCAN, half a hole": 533.6, "LAK, whole hole": 533.81}, "mean_energy_eV": {"r²SCAN, whole hole": 539.68, "r²SCAN, half a hole": 540.42, "LAK, whole hole": 539.72}}, "change_from_the_perfect_film_eV": {"edge": {"r²SCAN, whole hole": 2.01, "r²SCAN, half a hole": 2.07, "LAK, whole hole": 2.16}, "mean energy": {"r²SCAN, whole hole": 0.87, "r²SCAN, half a hole": 1.33, "LAK, whole hole": 0.9}}, "run_times": ["r²SCAN ground state, with core levels and field gradients, in VASP, 2 runs (171 to 172 atoms): 745 to 840 s each on 16 vCPUs (AMD EPYC).", "r²SCAN single point with a core hole, and its absorption at that density, in VASP, 2 runs (171 to 172 atoms): 2,204 to 3,078 s each on 16 vCPUs (AMD EPYC, Intel Xeon).", "r²SCAN single point with half a core hole, and its absorption at that density, in VASP, 2 runs (171 to 172 atoms): 2,169 to 2,250 s each on 16 vCPUs (Intel Xeon).", "LAK single point with a core hole, and its absorption at that density, in VASP, 2 runs (171 to 172 atoms): 1,751 to 2,599 s each on 16 vCPUs (Intel Xeon).", "LAK ground state, with core levels and field gradients, in VASP, 2 runs (171 to 172 atoms): 517 to 1,045 s each on 16 vCPUs (AMD EPYC)."]}